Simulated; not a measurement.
{"material": "amorphous SiO₂/largely crystalline HfO₂ with an oxide layer of 75% Ba and 25% V", "family": "dipole layers between amorphous silica and largely crystalline hafnia", "design": {"dopant": "V", "codopant": "Ba", "share": 75}, "added_cations_1e14_per_cm2": {"Ba": 5.44, "V": 1.81}, "method": "Learned potentials made this structure. NEP89 quenched the two films, and PET-MAD relaxed them, and then, with every mass set to 25 u, melted the middle of the stack at 5000 K, held it at 3200 K for 4.5 ps, cooled it to 1400 K in 9 ps and then to 100 K, and relaxed it. r²SCAN at 500 eV (PAW, Γ point, dipole correction) then relaxed it for up to 12 steps, towards 0.12 eV/Å. Atoms tagged 0 stayed where the potentials put them, and those tagged 2 moved as one body. The undoped stacks' and crystalline oxides' values were calculated beforehand in the DFT code, with the same PAW files. A threshold shift is the vacuum step of a blank, which is the same stack with a layer of HfO₂, less this stack's.", "check_against_measurements": "This method missed its check: for six elements, differences between mean shifts were 0.32 V off, where 0.25 was allowed and predicting no change gives 0.44. That supports a large change's direction, and not its size. The other quantities are unchecked. No measured shift was compared for Ba. No measured shift was compared for V.", "limits": "There is no silicon channel, gate metal or fixed charge, and the layer was put at the interface by hand. The potentials have no explicit long-range electrostatics. PET-MAD's energies favour large dipoles more than r²SCAN's do, so it probably exaggerates differences between layers. The slab's free faces can set its gap. The melt's height is fixed by an assumed volume for each oxide, which the added thickness mostly repeats.", "note": "This is one small glass. Its step scatters from glass to glass by 0.6 to 1.2 V, depending on the layer, so only the mean of many is a prediction. A state's shares are as the DFT code divides it among the atoms, and another division would give other shares.", "zero_of_the_shifts": "The blank only adds HfO₂ to HfO₂, which should shift nothing, yet its vacuum step lies 0.26 ± 0.05 V from that of the stack with no layer, for an unknown cause. So the zero of these shifts is unsure by about that much, and those from the blank were mostly more negative than the measured ones.", "threshold_shift_of_all_cells_V": {"mean": -1.229, "standard_error": 0.091, "cells": 128, "mean_from_the_stack_with_no_layer": -0.965}, "r2SCAN": {"vacuum_step_hafnia_less_silica_eV": 0.313, "slab_gap_eV": 2.829, "highest_filled_state_shares": {"O": 0.93, "Si": 0.0, "Hf": 0.04, "Ba": 0.03, "V": 0.0}, "lowest_empty_state_shares": {"O": 0.28, "Si": 0.0, "Hf": 0.03, "Ba": 0.01, "V": 0.68}, "threshold_shift_V": -1.953, "largest_force_left_eV_per_angstrom": 0.099, "dopants": {"Ba": {"effective_coordination_number": 5.71, "oxygen_bond_angstrom": 2.711, "share_of_its_oxygens_on_Si": 0.39, "share_of_its_oxygens_on_Hf": 0.52}, "V": {"effective_coordination_number": 3.83, "oxygen_bond_angstrom": 1.698, "share_of_its_oxygens_on_Si": 0.12, "share_of_its_oxygens_on_Hf": 0.5}}, "Si_O_Si_bridges": 45, "oxygens_on_one_Si": 6, "O_O_bonds": 0}, "HSE06_on_that_structure": {"vacuum_step_hafnia_less_silica_eV": 0.26, "slab_gap_eV": 4.05}, "structure_from_the_learned_potentials": {"cell_angstrom": [10.5, 10.5, 30.0], "elements": "O O Si O Si O Si O O O O Si O Si O O Si O O O O O O Si O O O O Si O O O Si Si Si O O Si O O Si O Si O O Si Si O O Si O Si Si O Si Si O O O O O O O O O O O Si O O Si Si O O Hf Hf O O O Hf Hf O O O O Hf Hf O Hf O Hf Hf O O O O O O O Hf Hf O O O O O O O O O Hf Hf O O O Hf Hf O O Hf O Hf O O O O Hf O Hf Hf O Hf Hf O O O O O Hf O Hf O O O O Ba O O Ba V O Ba O O O O Ba Ba O Ba V O O", "tags": "0000110011101101010100000011000010000101101100111010111101000110010010101112212211121221222121112122111121111221121212222122211122211222121212211111111111111111111", "positions_angstrom": [[2.664, 7.051, 7.619], [5.564, 3.476, 8.09], [6.219, 0.589, 7.12], [2.446, 10.055, 9.03], [0.18, 5.546, 13.327], [7.737, 8.902, 14.823], [6.163, 3.412, 6.59], [1.375, 8.033, 5.586], [5.042, 8.328, 14.053], [5.161, 8.717, 11.292], [8.343, 8.088, 12.339], [8.824, 4.387, 7.408], [9.121, 5.531, 12.578], [4.284, 2.278, 11.763], [7.292, 1.156, 8.232], [0.219, 5.685, 14.887], [5.41, 6.345, 6.096], [3.956, 7.015, 10.006], [6.736, 7.254, 5.787], [9.644, 0.03, 9.334], [0.376, 8.959, 7.838], [8.032, 5.595, 8.088], [9.531, 3.603, 8.648], [0.558, 3.048, 8.67], [3.46, 4.846, 8.669], [6.916, 9.828, 6.386], [0.417, 6.996, 12.439], [7.05, 10.066, 10.211], [0.179, 8.973, 6.239], [4.008, 6.889, 5.402], [3.392, 2.081, 8.691], [5.607, 4.732, 5.773], [1.222, 2.946, 11.789], [7.649, 8.38, 6.578], [3.836, 6.4, 8.546], [9.908, 4.815, 6.267], [5.872, 1.86, 6.123], [8.007, 9.359, 13.313], [5.21, 6.528, 7.695], [0.707, 8.945, 10.621], [9.052, 1.479, 12.414], [7.77, 8.082, 8.188], [5.302, 7.174, 10.884], [9.162, 6.798, 10.194], [9.162, 8.438, 5.94], [3.307, 0.58, 8.068], [7.926, 6.815, 9.14], [8.192, 2.415, 13.357], [0.129, 1.866, 12.259], [0.934, 4.253, 6.162], [2.678, 2.253, 12.023], [4.21, 3.451, 8.954], [8.159, 0.602, 9.574], [4.768, 0.767, 11.267], [0.668, 9.69, 9.246], [5.927, 10.134, 11.368], [0.987, 2.714, 5.54], [4.627, 3.342, 10.532], [1.383, 4.032, 7.691], [1.86, 5.415, 5.529], [4.829, 0.07, 7.816], [1.085, 3.135, 10.176], [8.348, 1.652, 10.867], [2.594, 0.757, 6.613], [7.766, 3.491, 6.608], [5.161, 2.742, 12.981], [0.278, 0.039, 5.733], [2.464, 6.873, 5.999], [6.614, 6.658, 10.088], [0.528, 1.597, 7.922], [9.398, 6.992, 11.795], [1.073, 1.298, 6.392], [1.522, 8.979, 15.185], [7.393, 5.881, 19.534], [8.97, 5.091, 20.429], [2.481, 8.733, 24.177], [1.011, 8.736, 22.783], [9.782, 4.876, 18.529], [8.981, 8.744, 22.576], [2.483, 1.731, 24.176], [8.968, 8.838, 20.426], [7.41, 1.509, 18.735], [7.655, 10.49, 20.716], [1.335, 10.484, 24.598], [10.083, 1.633, 18.862], [2.482, 5.229, 24.174], [10.399, 3.482, 23.061], [4.453, 3.47, 20.793], [7.736, 5.235, 24.161], [3.78, 6.982, 24.547], [5.145, 6.984, 23.071], [3.676, 1.586, 20.484], [3.779, 10.482, 24.552], [7.729, 3.466, 20.599], [10.209, 8.989, 18.808], [3.496, 0.467, 15.572], [8.982, 1.734, 22.579], [6.669, 7.098, 17.02], [1.014, 5.232, 22.778], [5.143, 10.483, 23.074], [3.498, 5.434, 20.379], [4.611, 1.328, 18.705], [4.979, 0.03, 20.933], [2.112, 4.665, 19.25], [3.728, 8.737, 22.591], [5.154, 5.733, 14.974], [9.743, 6.988, 20.911], [4.782, 8.804, 18.944], [1.579, 3.041, 16.966], [6.257, 8.735, 22.778], [5.146, 3.483, 23.071], [0.671, 3.441, 18.769], [10.33, 3.461, 20.838], [6.259, 1.732, 22.784], [2.148, 1.921, 19.21], [10.4, 6.984, 23.06], [6.267, 10.421, 19.096], [9.032, 6.987, 24.529], [6.589, 10.482, 24.596], [7.734, 8.735, 24.163], [8.985, 5.236, 22.576], [5.987, 7.109, 18.977], [1.335, 3.484, 24.598], [9.03, 10.486, 24.539], [3.731, 1.73, 22.59], [2.389, 10.293, 20.519], [0.832, 0.09, 19.243], [10.192, 0.002, 20.956], [7.737, 1.732, 24.167], [10.397, 10.486, 23.064], [3.779, 3.479, 24.547], [3.128, 1.795, 17.23], [8.658, 1.735, 20.384], [6.259, 5.235, 22.777], [6.59, 3.487, 24.592], [1.338, 6.981, 24.592], [5.016, 7.023, 20.945], [9.03, 3.485, 24.532], [3.591, 8.674, 20.538], [3.731, 5.23, 22.591], [5.958, 8.538, 15.932], [1.013, 1.735, 22.782], [6.591, 6.986, 24.591], [2.936, 6.608, 13.746], [7.424, 8.61, 19.152], [2.148, 9.058, 12.55], [1.037, 4.331, 12.608], [4.407, 3.064, 16.542], [6.146, 1.691, 15.055], [2.74, 9.505, 16.154], [2.428, 7.143, 20.39], [2.899, 5.307, 16.395], [5.298, 6.19, 12.155], [4.545, 5.703, 18.67], [9.181, 10.443, 12.994], [2.1, 10.246, 17.612], [7.058, 4.085, 11.778], [9.398, 7.05, 16.99], [3.871, 8.238, 16.407], [6.198, 3.661, 18.495], [4.583, 6.687, 13.768], [6.662, 10.201, 12.815], [6.179, 10.161, 16.948]]}, "structure_after_r2SCAN": {"cell_angstrom": [10.5, 10.5, 30.0], "elements": "O O Si O Si O Si O O O O Si O Si O O Si O O O O O O Si O O O O Si O O O Si Si Si O O Si O O Si O Si O O Si Si O O Si O Si Si O Si Si O O O O O O O O O O O Si O O Si Si O O Hf Hf O O O Hf Hf O O O O Hf Hf O Hf O Hf Hf O O O O O O O Hf Hf O O O O O O O O O Hf Hf O O O Hf Hf O O Hf O Hf O O O O Hf O Hf Hf O Hf Hf O O O O O Hf O Hf O O O O Ba O O Ba V O Ba O O O O Ba Ba O Ba V O O", "tags": "0000110011101101010100000011000010000101101100111010111101000110010010101112212211121221222121112122111121111221121212222122211122211222121212211111111111111111111", "positions_angstrom": [[2.664, 7.051, 7.619], [5.564, 3.476, 8.09], [6.219, 0.589, 7.12], [2.446, 10.055, 9.03], [0.258, 5.564, 13.277], [7.886, 8.852, 14.722], [6.163, 3.412, 6.59], [1.375, 8.033, 5.586], [5.181, 8.31, 13.984], [5.208, 8.716, 11.255], [8.461, 8.129, 12.213], [8.824, 4.387, 7.408], [9.217, 5.578, 12.497], [4.363, 2.287, 11.765], [7.292, 1.156, 8.232], [0.266, 5.712, 14.831], [5.41, 6.345, 6.096], [3.99, 7.011, 10.003], [6.736, 7.254, 5.787], [9.663, 0.034, 9.318], [0.376, 8.959, 7.838], [8.032, 5.595, 8.088], [9.531, 3.603, 8.648], [0.558, 3.048, 8.67], [3.46, 4.846, 8.669], [6.916, 9.828, 6.386], [0.543, 6.995, 12.374], [7.082, 10.066, 10.182], [0.179, 8.973, 6.239], [4.008, 6.889, 5.402], [3.392, 2.081, 8.691], [5.607, 4.732, 5.773], [1.299, 2.953, 11.764], [7.649, 8.38, 6.578], [3.836, 6.4, 8.546], [9.908, 4.815, 6.267], [5.872, 1.86, 6.123], [8.113, 9.357, 13.232], [5.21, 6.528, 7.695], [0.687, 8.902, 10.602], [9.136, 1.504, 12.372], [7.77, 8.082, 8.188], [5.353, 7.168, 10.866], [9.253, 6.796, 10.115], [9.162, 8.438, 5.94], [3.307, 0.58, 8.068], [7.971, 6.818, 9.132], [8.317, 2.466, 13.318], [0.208, 1.861, 12.186], [0.934, 4.253, 6.162], [2.754, 2.271, 12.006], [4.21, 3.451, 8.954], [8.181, 0.611, 9.564], [4.815, 0.763, 11.262], [0.671, 9.679, 9.249], [5.976, 10.134, 11.354], [0.987, 2.714, 5.54], [4.672, 3.341, 10.515], [1.383, 4.032, 7.691], [1.86, 5.415, 5.529], [4.829, 0.07, 7.816], [1.136, 3.143, 10.15], [8.387, 1.668, 10.838], [2.594, 0.757, 6.613], [7.766, 3.491, 6.608], [5.266, 2.738, 12.965], [0.278, 0.039, 5.733], [2.464, 6.873, 5.999], [6.669, 6.664, 10.079], [0.528, 1.597, 7.922], [9.534, 7.031, 11.709], [1.073, 1.298, 6.392], [1.795, 9.141, 14.957], [7.761, 5.838, 19.346], [9.291, 5.065, 20.348], [2.816, 8.704, 24.092], [1.346, 8.708, 22.698], [10.121, 4.857, 18.452], [9.316, 8.716, 22.491], [2.818, 1.703, 24.091], [9.298, 8.815, 20.349], [7.722, 1.468, 18.662], [7.973, 10.454, 20.642], [1.67, 10.456, 24.512], [10.39, 1.608, 18.773], [2.817, 5.201, 24.089], [10.734, 3.454, 22.976], [4.777, 3.436, 20.694], [8.071, 5.206, 24.076], [4.115, 6.953, 24.462], [5.48, 6.955, 22.986], [3.997, 1.545, 20.401], [4.114, 10.454, 24.467], [8.055, 3.44, 20.527], [10.529, 8.975, 18.73], [3.843, 0.516, 15.485], [9.317, 1.705, 22.494], [6.88, 7.094, 16.936], [1.349, 5.203, 22.693], [5.478, 10.455, 22.989], [3.819, 5.388, 20.308], [4.917, 1.288, 18.614], [5.305, -0.006, 20.841], [2.451, 4.617, 19.164], [4.063, 8.709, 22.506], [5.341, 5.748, 14.942], [10.053, 6.96, 20.812], [5.095, 8.764, 18.841], [1.868, 3.022, 16.89], [6.592, 8.706, 22.693], [5.481, 3.454, 22.986], [0.972, 3.408, 18.705], [10.656, 3.442, 20.748], [6.594, 1.703, 22.699], [2.454, 1.903, 19.146], [10.736, 6.955, 22.975], [6.586, 10.38, 19.028], [9.367, 6.958, 24.444], [6.924, 10.453, 24.511], [8.069, 8.706, 24.078], [9.32, 5.207, 22.491], [6.299, 7.071, 18.928], [1.67, 3.455, 24.513], [9.366, 10.458, 24.454], [4.066, 1.702, 22.505], [2.719, 10.249, 20.391], [1.14, 0.076, 19.16], [10.518, -0.014, 20.869], [8.072, 1.704, 24.082], [10.732, 10.458, 22.979], [4.114, 3.45, 24.462], [3.423, 1.8, 17.168], [8.973, 1.701, 20.309], [6.594, 5.206, 22.692], [6.925, 3.458, 24.507], [1.673, 6.952, 24.507], [5.361, 6.989, 20.856], [9.365, 3.456, 24.447], [3.918, 8.638, 20.458], [4.066, 5.201, 22.506], [6.145, 8.52, 15.878], [1.348, 1.706, 22.697], [6.926, 6.957, 24.506], [3.045, 6.594, 13.76], [7.752, 8.565, 19.069], [2.34, 8.978, 12.424], [1.103, 4.34, 12.561], [4.691, 3.089, 16.505], [6.384, 1.7, 15.065], [2.989, 9.582, 16.0], [2.764, 7.106, 20.317], [3.156, 5.312, 16.471], [5.348, 6.172, 12.118], [4.863, 5.668, 18.6], [9.255, 10.471, 12.938], [2.327, 10.29, 17.453], [7.126, 4.116, 11.802], [9.557, 7.01, 17.018], [4.046, 8.272, 16.321], [6.5, 3.616, 18.457], [4.695, 6.678, 13.757], [6.748, 10.195, 12.774], [6.468, 10.132, 16.859]]}, "run_times": ["melt and quench of 2 cells with the learned potential PET-MAD, 64 runs (163 atoms): 2,195 to 5,053 s each on 4 vCPUs (AMD EPYC, Intel Xeon).", "r²SCAN relaxation, 128 runs (163 atoms): 127 to 901 s each on 16 vCPUs (AMD EPYC, Intel Xeon).", "HSE06 single point, 4 runs (163 atoms): 440 to 866 s each on 16 vCPUs (AMD EPYC, Intel Xeon)."]}